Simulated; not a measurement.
{"formula": "SrO2", "space_group": "C2/c", "property": "point defect", "of": {"defect": "S on O's site"}, "method": {"name": "HSE06 supercell at one k-point, with the atoms held where r²SCAN left them after a search in PBEsol, and corrected for its size", "program": "VASP 6.6.1, with our DFT code for the band gap and the permittivities, and pydefect 0.10.1 for the correction", "known_error": "This sort of defect wasn't checked systematically, but donors' levels deeper than 0.1 eV were 0.3 eV from measured ones on average, and anion vacancies' 0.5 eV; it binds localised holes less deeply than our study in r²SCAN, by up to 2 eV in the widest gaps."}, "notes": ["Charges from +2 to −2 were calculated, in a supercell of 54 atoms whose images lie 9.8 Å apart. There, at one mean-value k-point, away from Γ, VASP relaxed 18 defect structures with PBEsol, and then, with r²SCAN, the best at each charge that the defect held. A relaxation stops, often at its first step in the second functional, once it is predicted to gain under 4 meV more in the first or 8 meV in the second, and that gain is counted. One that runs out of steps may have up to 50 meV left. The size correction (after Kumagai and Oba) uses a static permittivity of 8.0 to 10.1 by axis.", "An electron that might trap itself beside it wasn't sought. Only the nearest neighbours are listed, so longer bonds may be left out.", "The remaining notes are on the crystal's structure and ground state.", "The gap in r²SCAN is typically 20 to 30% too narrow, by our tests."], "caution": "Some of these results are doubtful; see the notes after them.", "structure": {"cell": {"a": 7.45, "b": 3.738, "c": 7.242, "beta": 119.56}, "sites": [["Sr", "4e", 0, 0.1773, 0.25], ["O", "8f", 0.171, 0.3242, 0.0245]], "relaxed_in": "r²SCAN", "starting_structure": "a calculated one from the Open Quantum Materials Database"}, "values": {"host_band_gap_eV": 5.18, "stable_charges": null, "transition_levels": [{"charges": "+1/0", "above_valence_band_eV": 1.15, "below_conduction_band_eV": 4.02}, {"charges": "0/-2", "above_valence_band_eV": null, "below_conduction_band_eV": null}]}, "ground_state": {"method": "r²SCAN", "program": "our DFT code", "energy_above_hull_meV_per_atom": 0, "magnetic_order": "none"}, "notes_on_the_results": {"notes": ["VASP then ran HSE06 on five of the defect's structures and on the perfect cell, with the atoms held. Those are the states that were stable in r²SCAN or might become so, and the hybrid hasn't tested any other charge. The valence-band top is the perfect cell's highest level, moved by r²SCAN's step from its k-point to the true top, and the gap of 5.2 eV is HSE06's by our DFT code.", "The study in r²SCAN has these doubts. At a charge of −2, but for the move of the conduction-band bottom to HSE06's, electrons are bound hardly more deeply than in the perfect crystal, if at all, and may lie on the host. So that charge isn't counted. By this method a hole also traps itself in the perfect crystal, by 1.18 eV, so no more than the rest of its depth binds it to the defect. Whether a charge more negative than 0 is stable isn't known, since that turns on an energy that this method can't give. The hybrid ran only on its structures, so a level beside a charge of −2 isn't settled here either.", "As the Fermi level rises through the gap, the defect's charge seems to go from +1 to 0, then −2. (+1/0) lies 1.15 eV above the valence-band top and 4.02 eV below the conduction-band bottom. (0/−2) isn't settled, and came out 2.60 eV above the valence-band top and 2.58 eV below the conduction-band bottom. It takes more than one electron at once (negative U), and there the charge −1 lies 0.40 eV higher.", "Counting from the valence-band top, the study from r²SCAN's energies, in the same gap, has (+1/0) at 1.65 eV; (0/−2) at 2.45 eV. That study's energy at a charge of +1 isn't plain r²SCAN's, whose self-interaction tends to spread a carrier. The trapped hole's energy is taken from its orbital, as calculated in the same structure without that carrier. Not all of that study's levels are settled.", "At a charge of 0, it has 2 O at 1.59 Å, where O had 1 O at 1.49 Å, and lies 0.4 Å off the site, and one O atom has moved 1.7 Å towards the defect's site. At a charge of +1, with one unpaired electron and 88% of the atoms' spin on one S and two O, it has 2 O at 1.52 Å, where O had 1 O at 1.49 Å, and lies 0.4 Å off the site, and one O atom has moved 1.7 Å towards the defect's site. At a charge of −2, it has 2 O at 1.60 Å, where O had 1 O at 1.49 Å, and lies 0.4 Å off the site, and one O atom has moved 1.5 Å towards the defect's site.", "At a charge of −2, HSE06 leaves a force of 1.6 eV/Å, net of any in the perfect cell, on an atom, so that state might gain up to some tenths of an eV by relaxing. With self-interaction taken out, the study in r²SCAN traps a hole 1.65 eV from the valence-band top, at a charge of +1. Methods can differ by half an eV or more on such a carrier, even on one structure.", "At a charge of −2 at least one starting structure didn't settle, or rearranged the whole cell, and is left out.", "HSE06 often makes so wide a gap too narrow, by a few tenths of an eV or, in the widest, by over 2 eV, so levels may lie further from one edge or both than is given, and one just inside the true gap may be missed."]}, "run_times": {"this_property": ["Our DFT code, r²SCAN single point (6 atoms, 108 k-points): 5 s on 4 vCPUs (AMD EPYC).", "Our DFT code, HSE06 single point with band energies (6 atoms, 60 k-points, bands at 3 k-points): 16 s on 16 vCPUs (AMD EPYC).", "Our DFT code, r²SCAN single point with band energies (6 atoms, 240 k-points, bands at 4 k-points): 7 s on 4 vCPUs (AMD EPYC).", "Our DFT code, r²SCAN DFPT Γ-point phonons, permittivity and Born charges with their ground state (6 atoms, 108 k-points, further k-points of its own for the field's response): 12 s on 16 vCPUs (AMD EPYC).", "pydefect, finite-size charge corrections, 31 runs: 2 to 4 s each on 4 vCPUs (AMD EPYC), summing to 77 s.", "Its runs, timed or not, include those on the perfect crystal, and the semilocal search for the defect's structures."]}}